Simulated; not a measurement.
{"formula": "K3TcO4", "space_group": "Pmn2_1", "property": "refractive index and optical absorption", "method": {"name": "r²SCAN by independent particles, moved to HSE06's gap, without excitons, local fields, phonons or spin–orbit coupling", "program": "dft", "known_error": "In our tests on 54 crystals with direct gaps over 1.2 eV, it missed the refractive index measured below the gap by 3% on average, while Abbe numbers were about a quarter too high, and absorption near the edge was often only half the measured."}, "notes": ["The onsets share the error of HSE06's gap. In our tests on 25 oxides of early transition metals to which it gave 2 to 4 eV, HSE06 missed the measured gap, mostly an edge of absorption, by 0.4 eV on average, and was usually too wide.", "Coordinates of k are in the reciprocal axes of the conventional cell.", "The remaining notes are on the crystal's structure and ground state.", "The gap in r²SCAN is typically 20 to 30% too narrow, by our tests."], "structure": {"cell": {"a": 8.824, "b": 6.158, "c": 5.668}, "sites": [["K", "2a", 0, 0.1989, 0], ["K", "4b", 0.2446, 0.309, 0.4721], ["Tc", "2a", 0, 0.7879, 0.4357], ["O", "2a", 0, 0.0781, 0.4754], ["O", "2a", 0, 0.59, 0.2], ["O", "4b", 0.1955, 0.7428, 0.5205]], "relaxed_in": "r²SCAN", "starting_structure": "a calculated one from the Alexandria database"}, "values": {"refractive_index_at_long_wavelengths": 1.84, "electronic_permittivity": 3.38, "refractive_index_at_589_nm": 1.91, "refractive_index_at_589_nm_by_polarisation": {"along a": 1.96, "along b": 1.92, "along c": 1.85}, "birefringence_at_long_wavelengths": 0.098, "birefringence_at_589_nm": 0.11, "abbe_number": null, "onset_of_direct_absorption_at_1_per_μm_eV": 2.6, "onset_above_band_gap_eV": 0.2, "onset_of_direct_absorption_at_10_per_μm_eV": 3.2, "direct_absorption_at_589_nm_per_μm": 0, "efficiency_of_an_ideal_solar_cell_0.5_μm_thick_by_direct_absorption_percent": 6.9}, "ground_state": {"method": "r²SCAN", "program": "dft", "energy_above_hull_meV_per_atom": 13, "magnetic_order": "none"}, "notes_on_the_results": {"notes": ["Every transition is moved up by 1.19 eV, which makes the least direct gap 2.49 eV, as in HSE06. The band gap in HSE06 is 2.40 eV, and without phonons nothing is absorbed between the two.", "The transition across r²SCAN's least direct gap, at the zone-boundary point k = (0, 0.5, 0), is forbidden or nearly so: its Kane energy 2|p|²/m is under 0.01 eV. No transition at that point up to 3.0 eV higher has a mean Kane energy of 1 eV.", "The polarisations' onsets lie close together: their spread, from where one reaches 1 per μm to where all do, is 0.07 eV.", "Up to 9 eV, the mean ε₂, smoothed by 0.1 eV, has peaks of 0.85 at 3.1 eV, 5.4 at 5.4 eV, 6.1 at 7.0 eV and 3.1 at 8.4 eV.", "The mean index rises by 0.1134 from 656 to 486 nm, for an Abbe number of 8.0, which doesn't count, since the crystal absorbs at or near those wavelengths.", "Sunlight (AM1.5G) offers 7.4 mA/cm² above the band gap of 2.40 eV, of which a film 500 nm thick on a mirror, with no reflection at its front, absorbs 3.6 by direct transitions. With only the radiative loss of a perfect absorber with that gap, a film's efficiency would be 6.9%.", "The remaining notes are on the crystal's structure and ground state.", "Another structure of this formula, one built by analogy with a form of K₃MnO₄, in space group I-42m, lies 6 meV per atom below the crystal."]}, "run_times": {"this_property": ["HSE06 single point with band energies (16 atoms, 75 k-points, bands at 8 k-points): 41 s on 16 vCPUs (AMD EPYC).", "r²SCAN single point with independent-particle optics (16 atoms, 72 k-points, 36-point k-mesh for the optics, 137 bands, k·p interpolation between the k-points): 51 s on 4 vCPUs (AMD EPYC).", "r²SCAN single point with independent-particle optics (16 atoms, 72 k-points, 1 k-point for the optics, 33 empty bands): 33 s on 4 vCPUs (AMD EPYC).", "Together these used 17 vCPU-minutes."]}}